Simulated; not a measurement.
{"formula": "Na2DyMoO4(PO4)", "space_group": "Ibca", "property": "refractive index and optical absorption", "method": {"name": "r²SCAN by independent particles, moved to HSE06's gap, without excitons, local fields, phonons or spin–orbit coupling", "program": "our DFT code", "known_error": "We have no test with 4f electrons held in the core, and in our tests on 54 other crystals with direct gaps over 1.2 eV, it missed the refractive index measured below the gap by 3% on average."}, "notes": ["The 4f electrons of Dy are held in the core, so every transition from or to them is missing, and the real crystal can absorb light below these onsets.", "The onsets share the error of HSE06's gap. In our tests on 35 oxides of early transition metals to which it gave over 4 eV, HSE06's gap was always wider than the measured one, mostly an edge of absorption, by 1.0 eV on average.", "Coordinates of k are in the reciprocal axes of the conventional cell.", "The remaining notes are on the crystal's structure and ground state.", "Dy is calculated as trivalent, with its 4f electrons held in the core, so their moment and levels are left out. Its PAW file is pslibrary's, regenerated with an added f projector that was set by agreement with VASP.", "The gap in r²SCAN is usually too narrow, but the 4f levels that are left out, above all Pr's and Tb's, can really lie inside a wide gap, and make the real one narrower still."], "values": {"refractive_index_at_long_wavelengths": 1.74, "electronic_permittivity": 3.02, "refractive_index_at_589_nm": 1.76, "refractive_index_at_589_nm_by_polarisation": {"along a": 1.74, "along b": 1.79, "along c": 1.76}, "birefringence_at_long_wavelengths": 0.045, "birefringence_at_589_nm": 0.048, "abbe_number": 39, "onset_of_direct_absorption_at_1_per_μm_eV": 5.78, "onset_above_band_gap_eV": 0.03, "onset_of_direct_absorption_at_10_per_μm_eV": 6.04, "direct_absorption_at_589_nm_per_μm": 0, "efficiency_of_an_ideal_solar_cell_0.5_μm_thick_by_direct_absorption_percent": 0.0}, "structure": {"cell": {"a": 6.883, "b": 12.072, "c": 17.924}, "sites": [["Na", "16f", 0.009, 0.0522, 0.1539], ["Dy", "8d", 0.25, 0.3208, 0], ["Mo", "8e", 0, 0.25, 0.3214], ["P", "8d", 0.25, 0.0681, 0], ["O", "16f", 0.0371, 0.1299, 0.768], ["O", "16f", 0.0749, 0.1474, 0.0075], ["O", "16f", 0.2093, 0.228, 0.3781], ["O", "16f", 0.2386, 0.0077, 0.5686]], "relaxed_in": "r²SCAN", "starting_structure": "a calculated one from the Materials Project"}, "ground_state": {"method": "r²SCAN", "program": "our DFT code", "energy_above_hull_meV_per_atom": 22, "magnetic_order_without_4f_moments": "none"}, "notes_on_the_results": {"notes": ["Every transition is moved up by 1.12 eV, which makes the least direct gap 5.76 eV, as in HSE06. That is also its band gap.", "The transition across r²SCAN's least direct gap, at the zone-boundary point k = (0, 0, 1), is weak: its Kane energy 2|p|²/m is 0.17 eV, as a mean over polarisations (0.52 along a, 0.00 along b and 0.00 along c). That is summed over the 2 transitions within about 0.03 eV of the lowest. The first transition at that point whose mean Kane energy is 1 eV or more lies 0.48 eV higher.", "Some polarisation reaches 1 per μm at 5.76 eV, and at 5.86 eV all of them do, a spread of 0.10 eV. By axis, it is first reached at 5.76 eV along a, 5.86 eV along b and 5.79 eV along c.", "Up to 13 eV, the mean ε₂, smoothed by 0.1 eV, has peaks of 4.6 at 6.4 eV, 2.6 at 8.5 eV, 4.2 at 9.5 eV and 3.3 at 11.1 eV."]}, "run_times": {"this_property": ["Our DFT code, HSE06 single point with band energies (52 atoms, 16 k-points, bands at 4 k-points): 5.5 min on 32 vCPUs (AMD EPYC).", "Our DFT code, r²SCAN single point with independent-particle optics (52 atoms, 24 k-points, 12-point k-mesh for the optics, 389 bands, k·p interpolation between the k-points): 79 s on 16 vCPUs (AMD EPYC).", "Our DFT code, r²SCAN single point with independent-particle optics (52 atoms, 24 k-points, 1 k-point for the optics, 139 empty bands): 40 s on 16 vCPUs (AMD EPYC).", "Together these used 3.5 vCPU-hours."]}}